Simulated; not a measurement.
{"formula": "NiIr2Zn4", "space_group": "I4/mmm", "property": "relaxed structure and formation energy", "method": {"name": "r²SCAN", "program": "our DFT code", "known_error": "On alloys and other crystals with few anions or none in our tests, it missed measured formation enthalpies by 0.05 eV per atom and volumes by 1.5% on average. Its competing phases and elements may have used any of our builds. Put on one zero, their energies agreed within 0.13 meV per atom in nine of ten, but about one magnetic run in fifty ended in another state."}, "notes": ["A learned potential took the relaxation's first steps, and DFT finished it. No distortion of lower symmetry was looked for, except any that an order of spins or orbitals brings, so the crystal may be unstable against one.", "The values with spin–orbit coupling rest on a further run, with no atom moved. All the others leave it out. In our tests on six compounds, our DFT code and VASP differed by 0.01 eV per atom on average in the coupling's effect on the formation energy.", "The hull is built from a list of measured and predicted phases of these elements, in the same method. Most of those were relaxed by a learned potential and then loosely by DFT, which in a few left the potential's cell as it was.", "In our tests the cohesive energies of 22 transition metals missed by 0.4 eV per atom on average, and a compound carries its elements' errors in proportion.", "The states at the Fermi level are averaged over about 0.1 eV.", "The formation energy is relative to ferromagnetic fcc Ni, fcc Ir and hcp Zn.", "Our list of phases has no other structure of this formula, so none was compared."], "structure": {"cell": {"a": 5.802, "c": 5.967}, "sites": [["Ni", "2a", 0, 0, 0], ["Ir", "4c", 0, 0.5, 0], ["Zn", "8f", 0.25, 0.25, 0.25]], "relaxed_in": "r²SCAN", "before_relaxation": {"source": "a calculated one from the Alexandria database", "space_group": "I4/mmm", "cell": {"a": 5.891, "c": 6.02}, "sites": [["Ni", "2a", 0, 0, 0], ["Ir", "4c", 0, 0.5, 0], ["Zn", "8f", 0.25, 0.25, 0.25]]}}, "values": {"formation_energy_eV_per_atom": -0.246, "energy_above_hull_meV_per_atom": 27, "cohesive_energy_eV_per_atom": 3.79, "band_gap_eV": 0.0, "states_at_fermi_level_per_eV_per_atom": 0.17, "unenhanced_sommerfeld_coefficient_mJ_per_K2_per_mol_of_atoms": 0.4, "density_g_per_cm3": 11.65, "volume_Å3_per_atom": 14.35, "magnetic_order": "none", "formation_energy_with_spin_orbit_eV_per_atom": -0.232, "band_gap_with_spin_orbit_eV": 0.0, "states_at_fermi_level_with_spin_orbit_per_eV_per_atom": 0.18, "dimensions_of_bonding": 3, "is_polar": false, "nearest_neighbours_Å": {"Ir–Zn": 2.54, "Ni–Zn": 2.54}, "neighbours": {"Ni": "8 Zn at 2.54 Å and 4 Ir at 2.90 Å [distorted cuboctahedron]", "Ir": "8 Zn at 2.54 Å, 2 Ni at 2.90 Å and 2 Ir at 2.98 Å [distorted cuboctahedron]", "Zn": "2 Ni at 2.54 Å, 4 Ir at 2.54 Å and 6 Zn (4 at 2.90 and 2 at 2.98 Å)"}, "lowest_mixture_of_other_formulas": [{"formula": "NiIrZn2", "space_group": "P4/mmm", "share_of_atoms": 0.571, "formation_energy_eV_per_atom": -0.256, "structure_is_from": "Alexandria"}, {"formula": "Ir4Zn9", "space_group": "I4/mmm", "share_of_atoms": 0.371, "formation_energy_eV_per_atom": -0.305, "structure_is_from": "our own calculations"}, {"formula": "IrZn", "space_group": "C2/m", "share_of_atoms": 0.057, "formation_energy_eV_per_atom": -0.24, "structure_is_from": "OQMD"}], "energy_above_that_mixture_meV_per_atom": 27}, "notes_on_the_results": {"notes": ["No lower state came from starting with parallel or opposed spins.", "Its electrons could fill whole bands, but these overlap the next by at least 1.68 eV."]}, "run_times": {"relaxation_and_ground_state": ["The learned potential PET-OMat, first guess at the structure, which DFT may not use (7 atoms): 8 s on 4 vCPUs (Intel Xeon).", "Our DFT code, r²SCAN single point, 10 runs: from 5 s (7 atoms, 288 k-points, light settings) to 21 s (14 atoms, 144 k-points, spin-polarised, light settings) on 4 vCPUs (AMD EPYC), summing to 97 s.", "Our DFT code, r²SCAN single point (14 atoms, 180 k-points, spin-polarised, light settings): 15 s on 16 vCPUs (AMD EPYC).", "Our DFT code, r²SCAN relaxation (7 atoms, 8×8×8 k-mesh, 5 steps): 15 s on 4 vCPUs (AMD EPYC).", "Our DFT code, r²SCAN single point with band energies (7 atoms, 8×8×8 k-mesh, bands at 215 k-points): 12 s on 4 vCPUs (AMD EPYC).", "Our DFT code, r²SCAN single point with density of states (7 atoms, 6×6×6 k-mesh, 12×12×12 k-mesh for the density of states): 15 s on 4 vCPUs (AMD EPYC).", "Our DFT code, r²SCAN+SOC single point with density of states (7 atoms, 6×6×6 k-mesh, 12×12×12 k-mesh for the density of states): 16 s on 16 vCPUs (AMD EPYC).", "Together these used 18 vCPU-minutes."]}}